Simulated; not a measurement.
{"formula": "CaBi2", "space_group": "Cmcm", "property": "relaxed structure and ground state", "method": {"name": "B3LYP", "program": "dft", "in_general": "The crystal is relaxed with density functional theory in a plane-wave PAW code, using B3LYP, a hybrid functional that was fitted to molecules, with a fifth of exact exchange, with spin. DFT starts from a learned potential's guess (PET-MAD or PET-OMat) where that lies near the starting structure, and from the starting structure too where the guess goes far. A few collinear magnetic orders are tried wherever a moment survives, and the relaxation keeps the starting symmetry unless such an order lowers it. All this is at 0 K, for perfectly ordered crystals, without zero-point energy, spin–orbit coupling, a Hubbard U or long-range dispersion forces. Here r²SCAN relaxes each crystal first and searches its magnetic orders. B3LYP then relaxes it again on a coarser k-mesh, and its energy is corrected to the usual mesh by the change that r²SCAN shows between the two. In HSE06, where we tested it, that leaves an error of about 2 meV per atom in an insulator, and up to 20 in a metal. Where both functionals give a crystal no moments and a gap of over 0.15 eV, and r²SCAN shows that the coarser mesh displaces its structure, that is corrected in the same way."}, "notes": ["B3LYP began from r²SCAN's result, and ran on a coarser k-mesh. Its energy is corrected to the usual mesh by the change that r²SCAN shows between the two, which in a metal leaves it uncertain by 5 to 20 meV per atom."], "structure": {"cell": {"a": 4.846, "b": 18.136, "c": 4.521}, "sites": [["Ca", "4c", 0, 0.1039, 0.25], ["Bi", "4c", 0, 0.4387, 0.25], ["Bi", "4c", 0, 0.739, 0.25]], "relaxed_in": "B3LYP", "starting_structure": "a measured one from the Crystallography Open Database", "before_relaxation": {"space_group": "Cmcm", "cell": {"a": 4.697, "b": 17.069, "c": 4.613}, "sites": [["Ca", "4c", 0, 0.0974, 0.25], ["Bi", "4c", 0, 0.4342, 0.25], ["Bi", "4c", 0, 0.7449, 0.25]]}}, "values": {"volume_Å3_per_atom": 33.11, "density_g_per_cm3": 7.66, "formation_energy_eV_per_atom": -0.548, "band_gap_eV": 0.0, "magnetic_order": "none"}, "measured": ["Measured at an unlisted temperature: a = 4.697 Å, b = 17.069 Å and c = 4.613 Å (Winiarski et al., Physical Chemistry Chemical Physics, 2016; COD 7226121). The relaxed volume is 7.4% larger. In the measured cell, the relaxed fractional coordinates put every atom within 0.12 Å of its measured place. One Ca atom's 2 nearest Ca in the measured crystal lie at a mean of 4.05 Å, and in the relaxed one the same atoms lie at a mean of 4.39 Å. Either the calculation or the measurement may be at fault, since published coordinates are often much less sure than the cell."], "notes_on_the_results": {"notes": ["Relaxed CaBi₂: space group Cmcm, 6 atoms in the primitive cell, 33.11 Å³ per atom, 7.66 g/cm³", "Neighbours: Ca has 10 Bi at 3.40 to 3.85 Å. Bi1 has 2 Bi at 3.17 Å and 6 Ca (4 at 3.40 and 2 at 3.85 Å). Bi2 has 4 Bi at 3.34 Å and 4 Ca (2 at 3.45 and 2 at 3.64 Å).", "Formation energy: −0.548 eV per atom, from fcc Ca (space group Fm-3m) and rhombohedral Bi (space group R-3m).", "Magnetism: no moments.", "r²SCAN had relaxed the crystal to 31.18 Å³ per atom.", "Band gap (B3LYP): none, so it is a metal."]}, "run_times": {"this_calculation": ["r²SCAN single point, 6 runs (6 atoms): from 6 s (48 k-points, spin-polarised) to 15 s (448 k-points) on 4 vCPUs (AMD EPYC), summing to 56 s.", "r²SCAN relaxation (6 atoms, 224 k-points, 6 steps): 15 s on 4 vCPUs (AMD EPYC).", "r²SCAN relaxation (6 atoms, 448 k-points, 4 steps): 22 s on 16 vCPUs (Intel Xeon).", "B3LYP relaxation (6 atoms, 100 k-points, 12 steps): 8.7 min on 16 vCPUs (AMD EPYC).", "Together these used 2.5 vCPU-hours."]}}